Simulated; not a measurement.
{"formula": "CsTlZnI4", "space_group": "P2_1/m", "property": "orbital make-up of the electronic states", "method": {"name": "r²SCAN+rVV10, with Löwdin's projections of the states", "program": "our DFT code", "known_error": "In our tests on 61 crystals, our DFT code and VASP agreed within 0.05 eV on a centre and 1 point on a share nine times in ten, but another choice of orbitals often changes a share by 10 to 60% of itself, and typically moves a centre by 0.1 eV, or by 0.3 for an early metal's d and 0.7 for a metal's p."}, "notes": ["Our DFT code projects the states on free atoms' orbitals, made orthogonal by Löwdin's method, and our own script averages over energy, so counts and shares are approximate.", "A shell's centre is the mean energy of the middle 80% of its filled states, over all its element's atoms, and its marks are the means around their 10% and 90% points. Its count includes its share of the bonds, so a formally empty shell has one too.", "In our tests against measurement (in arXiv:1505.05245 and arXiv:2007.11150), r²SCAN put the d states of Zn and Cd 1.6 to 3.2 eV too high.", "Energies are from the valence-band top, and states are counted down to −17 eV. A shell may have gaps between its marks, so its centre is a mean and needn't be a level. Weight in a distant band can pull a mark far out, and the centre too.", "The shares of the highest filled and the lowest empty state are means over any states that are degenerate with them. Those within 0.3 eV can differ, since a flatter band nearby can outweigh that state.", "The empty d shell of Cs isn't projected on, so the other atoms' shares take in part of that weight.", "These states are calculated without spin–orbit coupling, which would split Cs 5p, I 5p and Tl 6p.", "The remaining notes are on the crystal's structure and ground state.", "Without spin–orbit coupling, the gap in r²SCAN+rVV10 of a halide of Tl or Pb is typically about 10% too narrow.", "With spin–orbit coupling a gap in r²SCAN+rVV10 is usually too narrow, so it needn't be nearer the real one than the gap without."], "caution": "Some of these results are doubtful; see the notes after them.", "values": {"filled_shells": {"Cs 5p": {"electrons_per_atom": 6.0, "centre_eV": -7.53, "lower_mark_eV": -7.6, "upper_mark_eV": -7.5}, "Tl 6s": {"electrons_per_atom": 2.0, "centre_eV": -3.84, "lower_mark_eV": -4.6, "upper_mark_eV": -0.6}, "Tl 6p": {"electrons_per_atom": 0.9, "centre_eV": null, "lower_mark_eV": null, "upper_mark_eV": -0.8}, "Zn 3d": {"electrons_per_atom": 10.0, "centre_eV": -6.1, "lower_mark_eV": -6.2, "upper_mark_eV": -6.0}, "I 5p": {"electrons_per_atom": 5.5, "centre_eV": -1.25, "lower_mark_eV": -3.2, "upper_mark_eV": -0.3}}, "shares_within_0.3_eV_of_the_valence_band_top_percent": {"I 5p": 90, "Tl 6s": 7, "Zn 3d": 1, "Tl 6p": 1, "the rest": 1}, "shares_within_0.3_eV_of_the_conduction_band_bottom_percent": {"Tl 6p": 41, "I 5p": 16, "the rest": 43}, "shares_of_the_highest_filled_state_percent": {"I 5p": 80, "Tl 6s": 19, "the rest": 2}, "shares_of_the_lowest_empty_state_percent": {"I 5p": 22, "the rest": 77}}, "structure": {"cell": {"a": 7.098, "b": 8.081, "c": 10.961, "beta": 113.19}, "sites": [["Cs", "2e", 0.2073, 0.25, 0.416], ["Tl", "2e", 0.3088, 0.25, 0.964], ["Zn", "2e", 0.6759, 0.25, 0.7954], ["I", "2e", 0.8848, 0.25, 0.6474], ["I", "2e", 0.8913, 0.25, 0.0502], ["I", "4f", 0.444, 0.5123, 0.7403]], "relaxed_in": "r²SCAN+rVV10", "starting_structure": "a calculated one from the Alexandria database"}, "ground_state": {"method": "r²SCAN+rVV10", "program": "our DFT code", "energy_above_hull_meV_per_atom": 0, "magnetic_order": "none"}, "notes_on_the_results": {"notes": ["Part of Tl 6p lies far down, among the s bands, which pull its lower mark down to −11.7 eV, and can pull its centre too, which comes out at −3.35 eV, so neither is given as a value.", "The highest energy at which Cs 5p holds most of the states is −7.47 eV, and the next band begins 1.30 eV above that.", "The rest of the states lies in shells that aren't named, such as most elements' outer s, or in no orbital, as between the atoms. At the conduction-band bottom it is so large that the named shells are a poor description. Most metals' empty p shells aren't projected on, so their neighbours' counts and shares take in part of that weight."]}, "run_times": {"this_property": ["Our DFT code, r²SCAN+rVV10 single point with density of states (14 atoms, 36 k-points, 336-point k-mesh for the density of states): 90 s on 16 vCPUs (Intel Xeon)."]}}